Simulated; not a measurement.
{"property": "migration barrier, by several methods", "host": "SnO", "host_structure": "tetragonal", "defect": "interstitial Fe", "charge": 1, "unpaired_electrons": 3, "definition": "The highest point of the lowest path that was found on which the guest can travel without end in at least one direction, counted from the defect's lowest form (a form is a relaxed local minimum), at a fixed charge and spin. As for diffusion in equilibrium, the path needn't pass through that form, though a guest that starts there has to get out of it first. The guest may take a host atom's site while that atom stays beside it (within 3.3 Å for the lowest form, unless the path has a lower one, and about 4.7 Å on the way, or 0.3 Å more in the larger cell). It leaves out the energy to form the defect, and any trapping at others. That path is r²SCAN's, for travel within the (0 0 1) plane. A rough first look in r²SCAN tried the charges +3, +2, +1 and 0, and set aside +3, for which it had no lowest form that held its carriers. This one was taken as the lowest of the rest over part of the gap. It needn't be the stable one at a given Fermi level.", "in_every_method": "The structures are r²SCAN's, in fixed supercells on the host's r²SCAN lattice, and the other methods' values are at those. A method shares the doubts of those that it builds on. There is no zero-point, thermal or spin–orbit term, and the two functionals have no added dispersion term. The number of unpaired electrons is held. A charged cell has a uniform background, and no correction, which would nearly cancel in a barrier.", "check_against_measurements": "The only measured barriers of interstitials in oxides were of H, Li and He in TiO₂, SnO₂ and In₂O₃. The methods agreed far better with each other than with those. The search can miss a lower form or path, which no later method would mend, and a measured barrier can include trapping or be along a harder direction.", "methods": [{"method": "r²SCAN", "program": "dft", "how": "Plane-wave PAW DFT, on the host's r²SCAN lattice, with the supercell fixed and all atoms free. Forms were relaxed from many starts and joined by climbing-image elastic bands, in r²SCAN at 420 eV, in 64 sites with one mean-value k-point. The search then went on from its low forms and hops in 216 sites with one mean-value k-point. In all it took 185 relaxations and 115 bands in r²SCAN. r²SCAN's barrier is from single points on the deciding structures, at 520 eV with 2×2×2 k-points. Those runs were made earlier, and aren't among the times below.", "known_error": "It missed 5 measured barriers in oxides by 0.42 eV on average (at worst 1.16 too low).", "barrier_eV": 0.46}, {"method": "HSE06", "program": "dft", "how": "r²SCAN's value, plus the change from r²SCAN to HSE06 in self-consistent single points, in 64 sites at 520 eV with one mean-value k-point.", "known_error": "It missed 5 measured barriers in oxides by 0.44 eV on average (at worst 1.17 too low).", "barrier_eV": 0.44}, {"method": "RPA+ on r²SCAN's orbitals", "program": "dft", "how": "r²SCAN's value, plus the change from r²SCAN to exact exchange with random-phase correlation and a local short-range correction, evaluated once on r²SCAN's orbitals. That is for the whole cell of 64 sites at 500 eV, without the cores' correlation, at the one k-point (½, ½, 0).", "known_error": "It missed 5 measured barriers in oxides by 0.47 eV on average (at worst 1.16 too low). Another k-point moved its change by up to 0.24 eV in a test with a small gap, and by 0.03 or less in four others.", "barrier_eV": 0.47, "each_run_with_its_scf": ["26.3 minutes on 32 vCPUs, with 26 GiB", "29.9 minutes on 32 vCPUs, with 26 GiB"]}, {"method": "RPA+ on HSE06's orbitals", "program": "dft", "how": "HSE06's value, plus the change from HSE06 to exact exchange with random-phase correlation and a local short-range correction, evaluated once on HSE06's orbitals. That is for the whole cell of 64 sites at 500 eV, without the cores' correlation, at the one k-point (½, ½, 0).", "known_error": "It missed 5 measured barriers in oxides by 0.47 eV on average (at worst 1.16 too low). Other k-points moved its change by up to 0.05 eV in five hops in Si and Ge.", "barrier_eV": 0.45, "each_run_with_its_scf": ["39.9 minutes on 32 vCPUs, with 41 GiB", "36.8 minutes on 32 vCPUs, with 41 GiB"]}, {"method": "CCSD(T) embedded in RPA+", "program": "dft", "how": "The value in RPA+ on HSE06's orbitals, plus the change when coupled cluster with singles, doubles and perturbative triples replaces it for 47 electrons on and around 1 Fe, 1 O and 2 Sn, in the same cell and at the same k-point. It keeps about 8 to 11 virtual natural orbitals for each occupied one, with an MP2 correction for more. The rest of the crystal stays in RPA+.", "known_error": "It missed 5 measured barriers in oxides by 0.46 eV on average (at worst 1.13 too low). A larger region or more virtual orbitals moved it by up to 0.03 eV in five simple closed-shell hops.", "doubts": ["Some of these results are doubtful; see the notes after them."], "barrier_eV": 0.48, "each_run_with_its_scf_and_rpa": ["83.6 minutes on 32 vCPUs, with 42 GiB", "77.9 minutes on 32 vCPUs, with 42 GiB"], "notes_on_the_results": {"doubts": ["The program warned of embedding_open_shell_cut, as given below."]}}], "warnings_in_those_runs": {"correlation_precision": "With these settings, the correlated method runs partly below double precision.", "embedding_open_shell_cut": "Energy differences, such as spin gaps, can be wrong by several tenths of an eV."}, "structures": {"about": "r²SCAN's places in the smaller cell, in Å, of the atoms near the change, at the minimum and then at the saddle, where like atoms are paired by nearness. The saddle needn't lie beside the minimum, so the arrows needn't show a single hop, and an atom's periodic image may be nearer to the guest than the place that is shown. A star marks CCSD(T)'s region.", "unit_cell_ang": [[3.808, 0.0, 0.0], [0.0, 3.808, 0.0], [0.0, 0.0, 4.94]], "supercell_ang": [[-7.615, 7.615, 0.0], [-7.615, -7.615, 0.0], [7.615, 0.0, 9.879]], "atoms": ["Fe* 0.00 0.00 0.00 → -0.78 -0.04 0.31", "O* 0.00 -0.21 2.04 → -0.01 -0.28 2.13", "Sn* -1.80 -0.11 -1.86 → -1.86 -0.07 -1.94", "Sn* 0.00 2.25 1.08 → 0.08 2.25 0.98", "Sn 0.00 -2.30 1.10 → 0.06 -2.35 1.12", "Sn 1.80 -0.11 -1.86 → 1.79 -0.09 -1.69", "O -1.78 1.94 2.24 → -1.72 1.88 2.20", "O -1.86 -2.12 2.24 → -1.87 -2.16 2.26", "O 0.00 -0.10 -3.17 → 0.00 -0.08 -3.05", "Sn -1.79 -0.09 3.30 → -1.79 -0.12 3.36"]}, "run_times": ["r²SCAN single point, in the DFT code, 2 runs (65 atoms): 23 to 32 s each on 16 vCPUs (AMD EPYC).", "HSE06 single point, in the DFT code, 2 runs (65 atoms): 220 to 224 s each on 16 vCPUs (AMD EPYC).", "RPA+ single point on r²SCAN's orbitals, in the DFT code, 2 runs (65 atoms): 1,581 to 1,797 s each on 32 vCPUs (AMD EPYC).", "RPA+ single point on HSE06's orbitals, in the DFT code, 2 runs (65 atoms): 2,211 to 2,395 s each on 32 vCPUs (AMD EPYC).", "CCSD(T) within RPA+ single point on HSE06's orbitals, in the DFT code, 2 runs (65 atoms): 4,674 to 5,019 s each on 32 vCPUs (AMD EPYC)."]}